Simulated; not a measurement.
{"formula": "Ti4NiAl11", "space_group": "P4mm", "property": "altermagnetism and spin splitting", "method": {"name": "r²SCAN", "program": "dft", "known_error": "Its classing of a given order agreed with a second analysis for all 137 antiferromagnets in our tests, so it is as sure as the calculated order and structure."}, "notes": ["The remaining notes are on the crystal's structure and ground state.", "r²SCAN can give a metal moments that are too large, or that the real one lacks, and can choose the wrong order."], "caution": "The crystal's structure or ground state is in some doubt; see the notes after the results.", "values": {"is_altermagnet": false, "largest_spin_moment_within_a_sphere_μB": 0.57}, "structure": {"cell": {"a": 3.879, "c": 16.181}, "sites": [["Ti", "1a", 0, 0, 0], ["Ti", "1a", 0, 0, 0.2404], ["Ti", "1b", 0.5, 0.5, 0.4984], ["Ti", "1b", 0.5, 0.5, 0.7315], ["Ni", "1a", 0, 0, 0.4951], ["Al", "1a", 0, 0, 0.7396], ["Al", "1b", 0.5, 0.5, 0.2534], ["Al", "1b", 0.5, 0.5, 0.9939], ["Al", "2c", 0.5, 0, 0.1213], ["Al", "2c", 0.5, 0, 0.3793], ["Al", "2c", 0.5, 0, 0.6095], ["Al", "2c", 0.5, 0, 0.8659]], "relaxed_in": "r²SCAN", "starting_structure": "a calculated one from the Materials Project"}, "ground_state": {"method": "r²SCAN", "program": "dft", "energy_above_hull_meV_per_atom": 58, "magnetic_order": "antiferromagnetic", "kind_of_order_is_decided_in_this_method": false}, "notes_on_the_results": {"notes": ["In the calculated order, spins are parallel out to 15.99 Å, and opposed in all of the Ni–Ni pairs at 16.18 Å and in all of the Ti3–Ti3 pairs at 16.18 Å. That leaves out the Ti atoms with smaller moments. An element's sites are numbered as they come in the structure. The real crystal's pattern can be another.", "It isn't an altermagnet, since a translation takes one spin's atoms to the other's, which makes the two spins' bands the same at every k-point. None of the orders that were searched is one.", "The remaining notes are on the crystal's structure and ground state.", "The magnetic order is undecided, since the lowest states are too close to rank with confidence."]}}